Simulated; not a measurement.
{"formula": "Ba4AuGa", "space_group": "P4/mmm", "property": "relaxed structure and formation energy", "method": {"name": "r²SCAN+rVV10", "program": "dft", "known_error": "On layered crystals in our tests, it missed measured formation enthalpies by 0.08 eV per atom and volumes by 1.9% on average. Its competing phases and elements may have used any of our builds. Put on one zero, their energies agreed within 0.13 meV per atom in nine of ten, but about one magnetic run in fifty ended in another state."}, "notes": ["A learned potential took the relaxation's first steps, and DFT finished it. No distortion of lower symmetry was looked for, except any that an order of spins or orbitals brings, so the crystal may be unstable against one.", "The values with spin–orbit coupling rest on a further run, with no atom moved and the spins started along c. All the others leave it out.", "The hull is built from a list of measured and predicted phases of these elements, in the same method. Most of those were relaxed by a learned potential and then loosely by DFT, which in a few left the potential's cell as it was.", "In our tests the cohesive energies of 22 transition metals missed by 0.4 eV per atom on average, and a compound carries its elements' errors in proportion.", "The states at the Fermi level are averaged over about 0.1 eV.", "A label such as Ba1 counts that element's sites, in the structure's order.", "The formation energy is relative to bcc Ba, fcc Au and α-Ga.", "Our list of phases has no other structure of this formula, so none was compared.", "r²SCAN+rVV10 can give a metal moments that are too large, or that the real one lacks, and can choose the wrong order."], "structure": {"cell": {"a": 4.055, "c": 15.345}, "sites": [["Ba", "2g", 0, 0, 0.375], ["Ba", "2h", 0.5, 0.5, 0.1213], ["Au", "1a", 0, 0, 0], ["Ga", "1d", 0.5, 0.5, 0.5]], "relaxed_in": "r²SCAN+rVV10", "before_relaxation": {"source": "a calculated one from the Alexandria database", "space_group": "P4/mmm", "cell": {"a": 4.136, "c": 15.226}, "sites": [["Ba", "2g", 0, 0, 0.3736], ["Ba", "2h", 0.5, 0.5, 0.1238], ["Au", "1a", 0, 0, 0], ["Ga", "1d", 0.5, 0.5, 0.5]]}}, "values": {"formation_energy_eV_per_atom": -0.422, "energy_above_hull_meV_per_atom": 15, "cohesive_energy_eV_per_atom": 3.05, "band_gap_eV": 0.0, "states_at_fermi_level_per_eV_per_atom": 0.73, "unenhanced_sommerfeld_coefficient_mJ_per_K2_per_mol_of_atoms": 1.73, "density_g_per_cm3": 5.37, "volume_Å3_per_atom": 42.06, "magnetic_order": "ferromagnetic", "kind_of_order_is_decided_in_this_method": true, "net_moment_μB_per_formula_unit": 1.0, "formation_energy_with_spin_orbit_eV_per_atom": -0.42, "band_gap_with_spin_orbit_eV": 0.0, "states_at_fermi_level_with_spin_orbit_per_eV_per_atom": 0.77, "dimensions_of_bonding": 2, "is_polar": false, "nearest_neighbours_Å": {"Ba–Au": 3.42, "Ba–Ga": 3.45}, "neighbours": {"Ba1": "4 Ga at 3.45 Å and 5 Ba (1 at 3.84 and 4 at 4.06 Å)", "Ba2": "4 Au at 3.42 Å and 5 Ba (1 at 3.72 and 4 at 4.06 Å)", "Au": "8 Ba at 3.42 Å [cube]", "Ga": "8 Ba at 3.45 Å [cube]"}, "lowest_mixture_of_other_formulas": [{"formula": "Ba3Au", "space_group": "P6_322", "share_of_atoms": 0.444, "formation_energy_eV_per_atom": -0.397, "structure_is_from": "our own calculations"}, {"formula": "Ba3Ga2", "space_group": "C2/c", "share_of_atoms": 0.417, "formation_energy_eV_per_atom": -0.416, "structure_is_by_analogy": true}, {"formula": "Ba3Au2", "space_group": "R-3", "share_of_atoms": 0.139, "formation_energy_eV_per_atom": -0.629, "structure_is_from": "the Materials Project"}], "energy_above_that_mixture_meV_per_atom": 15}, "notes_on_the_results": {"notes": ["The strongest bonds, judged by their lengths, form layers, and the shortest contact between those is Ba–Ba at 4.83 Å.", "The relaxed crystal is itself among the listed phases, one from Alexandria."]}, "run_times": {"relaxation_and_ground_state": ["The learned potential PET-MAD, first guess at the structure, which DFT may not use (6 atoms): 12 s on 4 vCPUs (AMD EPYC).", "r²SCAN+rVV10 single point, 7 runs: from 6 s (6 atoms, 144 k-points, light settings) to 51 s (12 atoms, 72 k-points, spin-polarised, light settings) on 4 vCPUs (AMD EPYC), summing to 3.0 min.", "r²SCAN+rVV10 single point, 3 runs (spin-polarised, light settings): from 21 s to 33 s (both of those: 12 atoms, 72 k-points) on 16 vCPUs (AMD EPYC), summing to 80 s.", "r²SCAN+rVV10 relaxation, 4 runs (spin-polarised): from 14 s (6 atoms, 243 k-points, 5 steps) to 42 s (12 atoms, 98 k-points, 5 steps) on 16 vCPUs (AMD EPYC), summing to 1.9 min.", "r²SCAN+rVV10 single point with band energies (6 atoms, 392 k-points, bands at 103 k-points, spin-polarised): 20 s on 16 vCPUs (AMD EPYC).", "r²SCAN+rVV10 single point with density of states (6 atoms, 98 k-points, 784-point k-mesh for the density of states, spin-polarised): 13 s on 16 vCPUs (AMD EPYC).", "r²SCAN+rVV10+SOC single point with density of states (6 atoms, 98 k-points, 784-point k-mesh for the density of states): 36 s on 16 vCPUs (AMD EPYC).", "Together these used 82 vCPU-minutes."]}}